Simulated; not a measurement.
{"formula": "BaRh2Ge4S6", "space_group": "Pbca", "property": "point defect", "of": {"defect": "Ba vacancy"}, "method": {"name": "HSE06 supercell at one k-point, with the atoms held where r²SCAN left them after a search in PBEsol, and corrected for its size", "program": "VASP 6.6.1, with our DFT code for the band gap and the permittivities, and pydefect 0.10.1 for the correction"}, "notes": ["Charges from +2 to −2 were calculated, in a supercell of 104 atoms whose images lie 8.4 Å apart. There, at one mean-value k-point, away from Γ, VASP relaxed 14 defect structures with PBEsol, and then, with r²SCAN, the best at each charge that the defect held. A relaxation stops, often at its first step in the second functional, once it is predicted to gain under 4 meV more in the first or 8 meV in the second, and that gain is counted. One that runs out of steps may have up to 50 meV left. The size correction (after Kumagai and Oba) uses a static permittivity of 16.2 to 18.6 by axis.", "The remaining notes are on the crystal's structure and ground state.", "The gap in r²SCAN is typically 20 to 30% too narrow, by our tests."], "caution": "Some of these results are doubtful; see the notes after them.", "values": {"stable_charges": null, "transition_levels": null}, "structure": {"cell": {"a": 5.93, "b": 29.333, "c": 5.989}, "sites": [["Ba", "4a", 0, 0, 0], ["Rh", "8c", 0.0126, 0.2005, 0.4953], ["Ge", "8c", 0.0815, 0.6234, 0.9187], ["Ge", "8c", 0.1101, 0.6841, 0.3799], ["S", "8c", 0.0041, 0.5516, 0.0044], ["S", "8c", 0.0119, 0.1135, 0.9625], ["S", "8c", 0.1258, 0.2233, 0.8813]], "relaxed_in": "r²SCAN", "starting_structure": "a measured one from the Crystallography Open Database"}, "ground_state": {"method": "r²SCAN", "program": "our DFT code", "energy_above_hull_meV_per_atom": 13, "magnetic_order": "none"}, "notes_on_the_results": {"notes": ["VASP then ran HSE06 on two of the defect's structures and on the perfect cell, with the atoms held. Those are the states that were stable in r²SCAN or might become so, and the hybrid hasn't tested any other charge. The valence-band top is the perfect cell's highest level, moved by r²SCAN's step from its k-point to the true top, and the gap of 2.1 eV is HSE06's by our DFT code.", "Its levels in HSE06 aren't settled, since not every run finished soundly.", "Counting from the valence-band top, the study from r²SCAN's energies, in the same gap, has (0/−1) not settled; (−1/−2) not settled. Not all of that study's levels are settled.", "These further numbers aren't settled. HSE06 has only a state at a charge of −2, and so no level."], "on_the_method": {"known_error": "This sort of defect wasn't checked systematically, but donors' levels deeper than 0.1 eV were 0.3 eV from measured ones on average, and anion vacancies' 0.5 eV."}}, "run_times": {"this_property": ["Our DFT code, r²SCAN single point (52 atoms, 18 k-points): 15 s on 16 vCPUs (AMD EPYC).", "Our DFT code, HSE06 single point with band energies (52 atoms, 9 k-points, bands at 2 k-points): 5.7 min on 32 vCPUs (AMD EPYC).", "Our DFT code, r²SCAN single point with band energies (52 atoms, 25 k-points, bands at 4 k-points): 20 s on 16 vCPUs (AMD EPYC).", "Our DFT code, r²SCAN DFPT Γ-point phonons, permittivity and Born charges with their ground state (52 atoms, 25 k-points, further k-points of its own for the field's response): 12 min on 16 vCPUs (AMD EPYC).", "pydefect, finite-size charge corrections, 14 runs: 2 to 4 s each on 4 vCPUs, summing to 46 s.", "Its runs, timed or not, include those on the perfect crystal, and the semilocal search for the defect's structures."]}}